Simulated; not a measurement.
{"formula": "TaNbRuPt", "space_group": "Pmmm", "property": "plasma frequency and Fermi velocity", "method": {"name": "r²SCAN", "program": "The DFT code and BoltzTraP2 26.3.1", "known_error": "In our tests on 28 metals, its plasma frequencies missed the measured ones by 13% in the median and were mostly too high, most of all in the magnets Fe and FeSn, at 1.7 and 2.6 times the measured."}, "notes": ["BoltzTraP2 interpolated the bands from 510 irreducible k-points. The sums over the Fermi surface are at 300 K, without spin–orbit coupling. The plasma frequency is Drude's, unscreened. All electrons are taken to have one mean free path λ, which isn't calculated. Correlations that make electrons heavier are left out."], "structure": {"cell": {"a": 3.865, "b": 4.035, "c": 4.083}, "sites": [["Ta", "1a", 0, 0, 0], ["Nb", "1g", 0, 0.5, 0.5], ["Ru", "1d", 0.5, 0, 0.5], ["Pt", "1f", 0.5, 0.5, 0]], "relaxed_in": "r²SCAN", "starting_structure": "a calculated one from the Alexandria database"}, "values": {"plasma_frequency_eV": 7.04, "rms_fermi_velocity_1e5_m_per_s": 6.32, "resistivity_times_mean_free_path_1e-16_ohm_m2": 6.59, "lowest_plasma_frequency_eV": 6.81, "highest_plasma_frequency_eV": 7.26, "resistivity_times_mean_free_path_along_best_axis_1e-16_ohm_m2": 6.38, "resistivity_times_mean_free_path_along_worst_axis_1e-16_ohm_m2": 6.82}, "ground_state": {"method": "r²SCAN", "program": "dft", "energy_above_hull_meV_per_atom": 80, "magnetic_order": "none"}, "notes_on_the_results": {"notes": ["The plasma frequency is 7.26 eV along a, 7.04 along b and 6.81 along c, with a root mean square of 7.04. On their own k-mesh, these sums have 0.75 states per eV and atom at the Fermi level.", "The resistivity times λ is 6.38 × 10⁻¹⁶ Ω m² along a, 6.58 along b and 6.82 along c, with a harmonic mean of 6.59."]}, "run_times": {"this_property": ["r²SCAN single point with band energies, 3 runs (4 atoms, 686 k-points): from 10 s (bands at 510 k-points) to 18 s (bands at 320 k-points) on 4 vCPUs (AMD EPYC), summing to 44 s.", "BoltzTraP2, band interpolation and Boltzmann transport, 2 runs (4 atoms, 6 bands): 12 s (200 irreducible k-points) and 13 s (510 irreducible k-points) on 4 vCPUs (AMD EPYC).", "Together these used 4.6 vCPU-minutes."]}}